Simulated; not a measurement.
{"property": "the formation energy and dipole of a step, from a vicinal face", "crystal": "fcc Pt", "terrace": "(111)", "step": "the B step (close-packed, with a triangular microfacet)", "vicinal_face": "(775)", "PBEsol_sizes_ang": {"terraces' width": 15.19, "step's period": 2.77, "step's height": 2.26}, "series": ["The B step (close-packed, with a triangular microfacet) on Pt(111), by the terraces' width", "The B step (close-packed, with a triangular microfacet) between (111) terraces, on the (775) faces of fcc crystals, by the crystal"], "method": "Plane-wave PAW DFT in VASP 6.6.1, in r²SCAN+rVV10, PBEsol, RPBE and LDA, with the dataset Pt (made for PBE), a cutoff of 400 eV and 0.3 eV of first-order Methfessel–Paxton smearing, from which the energies are extrapolated to none. In rVV10, b is 11.95. PBEsol relaxed the atoms, keeping their symmetry, until no force passed 0.007 eV/Å, with rough real-space projectors and 17 k-points in the whole zone. Each method's energy is a single point on that structure, stretched to the method's own bulk lattice, on 96 k-points in PBEsol and as dense a mesh in the others. Each slab's energy includes a small correction for the truncation of its Ewald sum. The runs have no spin. There is no spin–orbit, zero-point or thermal term. No reconstruction was tried, though some real faces and edges have one.", "definitions": "A vicinal face is a regular staircase of terraces and steps, each one layer high. The step's energy is the face's energy less that of its terraces, for each period or length of step, so it includes the steps' interaction at this spacing. The terraces' part is read from a straight line through the energies of relaxed flat slabs of 4 to 11 layers, whose single points have 1600 k-points, at as many Pt atoms for the area projected on the terrace. That fit, and the mean that gives the terrace's work function, weight the thicker slabs more. The dipole is the fall in the work function from the flat terrace's, times the face's area for each period of step and the vacuum's permittivity, and is positive with its positive end outward. Each slab was cut from the bulk crystal with a centre of inversion, so that its two faces are alike, and no atom is held. Lengths are in Å, and atoms are listed from the outermost in. Neighbours are those within 3.32 Å as cut. An atom's move and the mean change in its distances to them are from the slab as cut. Its d centre is the mean energy of its filled d states, relative to the Fermi level.", "known_errors": "This method missed our check against 13 measured step energies, some of which are free energies at high temperature. r²SCAN+rVV10's median error was 17% (PBEsol 11%, LDA 14%, RPBE 41%), within our mark of 20%, but only 61% of clearly different pairs came in the right order, where we asked for 80%. Its eight values on Cu, Ag, Pt and Pb were all within 20%, and two on TiN(100) within 31%. On Nb(110) it was five times the measured value, whose surface probably held oxygen. Its dipoles were 28% under the measured one on Cu(111), and 76% under on Pt(111). In PBEsol tests, steps' energies on Cu(111), Cu(100), Ru(0001), Mo(110) and Ir(111) stayed within ±1.5% in slabs 16 to 24 Å thick. Al's were up to 17% higher at 18 Å than at 24 Å with a denser k-mesh and wider smearing, and their dipoles were up to 3.5 times as large, or of the other sign. From 24 to 36 Å, four of Al's then stayed within ±3%, though their dipoles still moved by 10 to 28%. One on Ir(110) varied by ±9% from 18 to 30 Å, one on Pb(100) by ±10% from 18 to 24 Å, and one on Pb(111) by ±13% from 18 to 36 Å. On wide terraces of Cu and Ag, a k-mesh 1.7 times as dense each way moved them by 1 to 3%. Relaxing in each method moved those on Cu, Ru, Mo and TiN(100) by at most 0.5%. None of 13 steps found a lower structure when shaken in a cell twice as long.", "step_energy_meV_per_period": {"r²SCAN+rVV10": 248, "PBEsol": 279, "RPBE": 155, "LDA": 305}, "step_energy_meV_per_ang": {"r²SCAN+rVV10": 89.3, "PBEsol": 100.7, "RPBE": 54.8, "LDA": 110.6}, "agreement": "The methods agree on its sign, and their range is 61% of their mean.", "changes_in_PBEsol's_energy_per_period_in_numerical_checks": {"a slab about 13 Å thick in place of 18": "+27 meV (10%)", "a k-mesh about 1.25 times as coarse each way": "-3 meV (1%)", "the two flat slabs of the nearest thicknesses in place of the line through all": "-11 meV (4%)"}, "trial_with_spin": "In r²SCAN+rVV10, on the relaxation's k-mesh and begun with 1 μB on each transition-metal atom, the thinner slab kept up to 0.26 μB on an atom, and changed in energy by -16 meV for each period of step, with its terrace and all that lies beneath.", "vicinal_face's_surface_energy_J_per_m2": {"r²SCAN+rVV10": 2.095, "PBEsol": 1.922, "RPBE": 1.317, "LDA": 2.087}, "vicinal_face's_work_function_eV": {"r²SCAN+rVV10": 5.65, "PBEsol": 5.66, "RPBE": 5.4, "LDA": 5.9}, "step_dipole_debye_per_period": {"r²SCAN+rVV10": 0.198, "PBEsol": 0.186, "RPBE": 0.166, "LDA": 0.184}, "change_in_PBEsol's_dipole_on_the_thinner_slab": "-0.012 debye (6%)", "in_PBEsol": {"missing_neighbours_per_period_beyond_the_terraces'": 2.0, "estimate_from_the_terrace's_energy_and_square_roots_of_neighbour_counts_meV_per_period": 570, "fall_in_the_step's_energy_by_relaxation_meV_per_period": 331, "slab": {"face": "(775)", "atoms": {"Pt": 50}, "thickness_in_the_terrace's_layers": 7.9, "cell_ang": [[2.769, 0.0, 0.0], [1.385, 15.357, 0.0], [0.0, 0.0, 29.3]], "upper_face's_atoms_that_lack_neighbours": ["Pt at 2.08 11.81 23.13; 7 neighbours; moved by +0.00 -0.23 -0.17; bonds -2.4%; d centre -2.65 eV", "Pt at 3.46 9.52 22.89; 9 neighbours; moved by +0.00 -0.15 -0.06; bonds -0.5%; d centre -2.78 eV", "Pt at 2.08 7.24 22.55; 9 neighbours; moved by +0.00 -0.07 -0.05; bonds -0.7%; d centre -2.82 eV", "Pt at 0.69 4.92 22.22; 9 neighbours; moved by +0.00 -0.01 -0.02; bonds -0.6%; d centre -2.77 eV", "Pt at 2.08 2.61 21.91; 9 neighbours; moved by +0.00 +0.05 +0.02; bonds -0.7%; d centre -2.81 eV", "Pt at 0.69 0.32 21.62; 9 neighbours; moved by +0.00 +0.13 +0.09; bonds -0.6%; d centre -2.77 eV", "Pt at 3.46 13.34 21.38; 11 neighbours; moved by +0.00 +0.17 +0.20; bonds +1.3%; d centre -2.98 eV"]}}, "terrace's_surface_energy_J_per_m2": {"r²SCAN+rVV10": 2.025, "PBEsol": 1.837, "RPBE": 1.275, "LDA": 1.993}, "terrace's_work_function_eV": {"r²SCAN+rVV10": 5.83, "PBEsol": 5.82, "RPBE": 5.54, "LDA": 6.07}, "bulk_lattices_ang": {"r²SCAN+rVV10": {"a": 3.935}, "PBEsol": {"a": 3.917}, "RPBE": {"a": 3.991}, "LDA": {"a": 3.902}}, "doubts": ["Some of these results are doubtful; see the notes after them."], "notes_on_the_results": {"doubts": ["In r²SCAN+rVV10, spin lowers the thinner slab by 16 meV for each period of step, so that method's values, which are without spin, aren't of its lowest state. The other methods weren't tried with spin."]}, "run_times": ["r²SCAN+rVV10 fit of a bulk lattice, in VASP (1 atoms): 153 s on 16 vCPUs (AMD EPYC).", "PBEsol fit of a bulk lattice, in VASP (1 atoms): 38 s on 16 vCPUs (AMD EPYC).", "RPBE fit of a bulk lattice, in VASP (1 atoms): 43 s on 16 vCPUs (AMD EPYC).", "LDA fit of a bulk lattice, in VASP (1 atoms): 37 s on 16 vCPUs (AMD EPYC).", "PBEsol relaxation of a slab, in VASP, 2 runs (36 to 50 atoms): 1,026 to 1,289 s each on 32 vCPUs (AMD EPYC).", "r²SCAN+rVV10 single point of a slab, in VASP, 3 runs (36 to 50 atoms): 342 to 2,763 s each on 32 vCPUs (AMD EPYC, Intel Xeon).", "PBEsol relaxation of a slab, in VASP, 8 runs (4 to 11 atoms): 54 to 413 s each on 16 vCPUs (AMD EPYC, Intel Xeon).", "r²SCAN+rVV10 single point of a slab, in VASP, 8 runs (4 to 11 atoms): 139 to 958 s each on 16 vCPUs (AMD EPYC, Intel Xeon).", "PBEsol single point of a slab, in VASP, 5 runs (36 to 50 atoms): 537 to 1,936 s each on 32 vCPUs (AMD EPYC, Intel Xeon).", "PBEsol single point of a slab, in VASP, 14 runs (4 to 11 atoms): 28 to 341 s each on 16 vCPUs (AMD EPYC, Intel Xeon).", "RPBE single point of a slab, in VASP (50 atoms): 1,811 s on 32 vCPUs (AMD EPYC).", "RPBE single point of a slab, in VASP, 9 runs (4 to 11 atoms): 38 to 425 s each on 16 vCPUs (AMD EPYC, Intel Xeon).", "LDA single point of a slab, in VASP (50 atoms): 1,916 s on 32 vCPUs (AMD EPYC).", "LDA single point of a slab, in VASP, 14 runs (4 to 11 atoms): 36 to 384 s each on 16 vCPUs (AMD EPYC, Intel Xeon)."]}